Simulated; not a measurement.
{"formula": "TlYPuCl6", "space_group": "P-31c", "property": "electric field gradients and quadrupole couplings", "method": {"name": "r²SCAN+U (U = 1 eV on Pu)", "program": "dft", "known_error": "In our tests on 74 crystals, none a known magnet or with a U, 83 quadrupole couplings lay typically 10% from the measured ones, but small ones can be far off, and in four salts with nearly degenerate d orbitals Fe's Mössbauer splittings were mostly 1.6 to 3 times too large."}, "notes": ["The gradients are for atoms at rest. Vzz is the tensor's principal value of largest size. A coupling is the size of eQVzz/h, for the isotope's tabulated quadrupole moment Q (Stone, IAEA, INDC(NDS)-0833, 2021).", "Spin–orbit coupling is left out, which can move the gradients at and beside Tl and Pu. In our tests it moved some heavy elements' by next to nothing, and Bi's in Bi₂Se₃ by over half.", "We haven't compared a gradient at Tl with measurement, so the known error doesn't cover it.", "The gradients are those of the magnetic state, whose order, uneven filling of the orbitals or slight distortion can give a site a gradient or an asymmetry that the structure's symmetry forbids. Where it makes a site's atoms differ, the largest is given. An NQR line leaves out the hyperfine field of that order, which would split it.", "The remaining notes are on the crystal's structure and ground state.", "The ground state's two gaps alone don't show whether spin–orbit coupling has inverted the bands.", "With spin–orbit coupling a gap in r²SCAN+U is usually too narrow, unless the bands are inverted, so it needn't be nearer the real one than the gap without.", "r²SCAN+U can choose the wrong magnetic order, or give one to a crystal that really has none."], "caution": "The crystal's structure or ground state is in some doubt; see the notes after the results.", "structure": {"cell": {"a": 7.268, "c": 13.224}, "sites": [["Tl", "2b", 0, 0, 0], ["Y", "2c", "1/3", "2/3", 0.25], ["Pu", "2d", "2/3", "1/3", 0.25], ["Cl", "12i", 0.0226, 0.3795, 0.1354]], "relaxed_in": "r²SCAN+U (U = 1 eV on Pu)", "starting_structure": "a calculated one from the Alexandria database"}, "values": {"sites": {"Tl": {"Vzz_1e21_V_per_m2": 0.58, "asymmetry": 0.0}, "Y": {"Vzz_1e21_V_per_m2": 0.054, "asymmetry": 0.0}, "Pu": {"Vzz_1e21_V_per_m2": null}, "Cl": {"Vzz_1e21_V_per_m2": -3.68, "asymmetry": 0.61, "Vzz_axis": "at 85° to its shortest bond (to Y)", "isotope": "35Cl", "quadrupole_coupling_size_MHz": 7.27, "highest_NQR_line_MHz": 3.85}}}, "ground_state": {"method": "r²SCAN+U", "program": "dft", "energy_above_hull_meV_per_atom": 72, "magnetic_order": "ferromagnetic", "kind_of_order_is_decided_in_this_method": false}, "notes_on_the_results": {"notes": ["In 10²¹ V/m², Vzz comes out as +9.93 (asymmetry 0.00) at Pu. That isn't given as a value, since the f shell may be partly filled, and this calculation can't be relied on for which of its orbitals are filled.", "By Löwdin's projections, Cl's p orbital along the axis of Vzz holds 1.87 electrons, and the two across it 1.79 each on average. These counts move charge from anions to cations, so they compare only between sites with like neighbours, and to about 0.03 electron. In our tests an imbalance of under 0.2 electron followed the gradient poorly.", "The remaining notes are on the crystal's structure and ground state.", "The ground state's moments on plutonium are the spins alone, without the orbital moments that spin–orbit coupling brings. The real moments on plutonium, and their order, may be quite different, or they may vanish.", "The magnetic order is undecided, since the lowest states are too close to rank with confidence. The spins lie 7.3 Å or more apart and hardly couple, so they would be paramagnetic at all but the lowest temperatures.", "The electrons with a U may settle in several states, and this is the lowest that a search found in this cell."]}, "run_times": {"this_property": ["r²SCAN+U single point with electric field gradients (18 atoms, 75 k-points, spin-polarised): 27 s on 16 vCPUs (Intel Xeon).", "r²SCAN+U single point (18 atoms, 75 k-points, spin-polarised): 42 s on 16 vCPUs (Intel Xeon).", "Together these used 18 vCPU-minutes."]}}